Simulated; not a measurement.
{"formula": "MgCdSe2", "space_group": "I-42d", "property": "phonon spectrum", "method": {"name": "harmonic phonons by finite displacements in r²SCAN+rVV10", "program": "The DFT code for the forces and phonopy 4.13 for the interpolation, with our own scripts for the force constants and sums", "known_error": "In our tests of r²SCAN on insulators without moments, the highest optical frequency at Γ, without any longitudinal shift, was typically 1.3% from the measured one (91 crystals) and the entropy at 298 K 1.2% (62), with nine in ten within about 6 and 4%, but one soft polar mode was 30% too low."}, "notes": ["The force constants are from frozen waves at 4 distinct wavevectors, on a superlattice that is at least 12 Å across.", "The LO–TO splitting is from Born charges and ε∞ found by perturbation theory with r²SCAN.", "The optical frequencies at Γ are without the shift of the longitudinal modes.", "The sums over the modes are given whether or not the crystal survives to each temperature, and leave out anharmonicity and thermal expansion.", "An instability between the calculated wavevectors could be missed, as could a weak one to a uniform strain.", "The Debye temperature is that of a Debye spectrum with the same mean frequency, and can lie far from the usual one, which rests on the sound waves.", "The dispersion's lines are in the reciprocal axes of the conventional cell, and run from Γ up to the wave that doubles the primitive cell. A point with * is interpolated, which is least sure for the lowest branches, and can make a real mode imaginary. At ζ = 0 the longitudinal modes have their shift for that direction.", "Wavevectors q are in the reciprocal axes of the conventional cell.", "The remaining notes are on the crystal's structure and ground state.", "The gap in r²SCAN+rVV10 is typically 20 to 30% too narrow, by our tests."], "values": {"has_imaginary_modes": false, "highest_frequency_cm-1": 317, "optical_frequencies_at_gamma_cm-1": [51, 51, 67, 71, 89, 89, 160, 160, 165, 165, 175, 178, 178, 179, 179, 276, 276, 282, 282, 285, 297], "highest_longitudinal_frequency_at_gamma_cm-1": 317, "frequencies_at_zone_boundary_cm-1": {"q = (1/2, 1/2, 0)": [37, 37, 40, 40, 50, 50, 80, 80, 130, 130, 154, 154, 175, 175, 178, 178, 186, 186, 281, 281, 283, 283, 298, 298], "q = (1/2, 0, 1/2)": [39, 47, 50, 56, 61, 67, 84, 87, 106, 124, 152, 153, 170, 172, 183, 184, 184, 188, 278, 283, 284, 286, 288, 308], "q = (0, 0, 1)": [40, 40, 47, 47, 54, 54, 71, 71, 110, 110, 167, 167, 174, 174, 177, 177, 188, 188, 275, 275, 291, 291, 307, 307]}, "dispersion_cm-1": {"(ζ, 0, 0)": {"ζ = 0": [0, 0, 0, 51, 51, 67, 71, 89, 90, 160, 165, 165, 167, 175, 178, 178, 179, 186, 276, 276, 282, 285, 297, 317], "ζ = 1/4*": [26, 30, 47, 51, 58, 64, 70, 87, 90, 149, 152, 169, 171, 171, 180, 180, 182, 186, 277, 279, 282, 285, 292, 314], "ζ = 1/2*": [39, 47, 48, 51, 67, 71, 80, 85, 103, 134, 139, 164, 166, 171, 183, 183, 186, 187, 277, 283, 284, 287, 287, 307], "ζ = 3/4*": [42, 46, 47, 53, 57, 66, 71, 78, 116, 117, 148, 165, 169, 176, 181, 182, 186, 188, 276, 279, 288, 293, 298, 302], "ζ = 1": [40, 40, 47, 47, 54, 54, 71, 71, 110, 110, 167, 167, 174, 174, 177, 177, 188, 188, 275, 275, 291, 291, 307, 307]}, "(ζ, ζ, 0)": {"ζ = 0": [0, 0, 0, 51, 51, 67, 71, 89, 90, 160, 165, 165, 167, 175, 178, 178, 179, 186, 276, 276, 282, 285, 297, 317], "ζ = 1/8*": [16, 24, 37, 51, 55, 64, 70, 88, 89, 153, 156, 170, 173, 175, 175, 177, 182, 188, 277, 277, 283, 284, 294, 315], "ζ = 1/4*": [28, 42, 49, 52, 62, 63, 69, 88, 89, 146, 151, 165, 171, 175, 178, 180, 183, 188, 278, 279, 285, 285, 292, 308], "ζ = 3/8*": [36, 40, 46, 49, 51, 57, 72, 85, 108, 142, 152, 157, 173, 174, 180, 183, 184, 185, 278, 281, 284, 286, 295, 300], "ζ = 1/2": [37, 37, 40, 40, 50, 50, 80, 80, 130, 130, 154, 154, 175, 175, 178, 178, 186, 186, 281, 281, 283, 283, 298, 298]}, "(0, 0, ζ)": {"ζ = 0": [0, 0, 0, 51, 51, 67, 73, 89, 89, 160, 160, 165, 165, 175, 178, 179, 179, 195, 276, 276, 282, 282, 297, 317], "ζ = 1/4*": [13, 13, 26, 51, 51, 65, 72, 86, 86, 161, 161, 163, 166, 168, 179, 179, 184, 194, 276, 276, 283, 283, 298, 316], "ζ = 1/2*": [26, 26, 48, 50, 50, 61, 74, 80, 80, 148, 163, 163, 169, 169, 178, 178, 188, 192, 275, 275, 287, 287, 300, 314], "ζ = 3/4*": [36, 36, 48, 48, 54, 56, 74, 74, 88, 130, 166, 166, 173, 173, 177, 177, 188, 189, 275, 275, 290, 290, 303, 310], "ζ = 1": [40, 40, 47, 47, 54, 54, 71, 71, 110, 110, 167, 167, 174, 174, 177, 177, 188, 188, 275, 275, 291, 291, 307, 307]}}, "density_of_states": {"bin_width_cm-1": 20, "percent_of_modes": [0, 5, 15, 10, 5, 2, 4, 8, 13, 14, 0, 0, 0, 6, 15, 4]}, "mean_frequency_cm-1": 159, "mean_frequency_by_element_cm-1": {"Mg": 251, "Cd": 99, "Se": 142}, "debye_temperature_of_the_mean_frequency_K": 304, "widest_gap_cm-1": 80, "branch_groups": [{"branches": 18, "range_cm-1": [0, 195], "kinetic_energy_percent": {"Se": 61, "Cd": 33}}, {"branches": 6, "range_cm-1": [275, 317], "kinetic_energy_percent": {"Mg": 81, "Se": 18}}], "zero_point_energy_meV_per_atom": 29.5, "vibrational_free_energy_meV_per_atom": {"50 K": 28, "100 K": 23, "200 K": 0, "298 K": -34, "600 K": -181, "1000 K": -434}, "vibrational_entropy_J_per_K_mol_atoms": {"50 K": 6.3, "100 K": 15.0, "200 K": 28.4, "298 K": 37.5, "600 K": 54.4, "1000 K": 67.0}, "isochoric_heat_capacity_J_per_K_mol_atoms": {"50 K": 9.1, "100 K": 16.3, "200 K": 21.9, "298 K": 23.4, "600 K": 24.6, "1000 K": 24.8}, "isochoric_specific_heat_at_298_K_J_per_g_K": 0.318, "mean_on_site_force_constant_N_per_m": {"Mg": 100, "Cd": 90, "Se": 116}, "rms_displacement_along_one_axis_at_298_K_Å": {"Mg": 0.127, "Cd": 0.138, "Se": 0.12}, "rms_displacement_along_one_axis_at_0_K_Å": {"Mg": 0.061, "Cd": 0.047, "Se": 0.046}, "rms_displacement_by_axis_at_298_K_Å": {"Mg": {"c": 0.126, "perpendicular to c": 0.128}, "Cd": {"c": 0.138, "perpendicular to c": 0.138}, "Se": {"c": 0.119, "perpendicular to c": 0.12}}}, "structure": {"cell": {"a": 6.006, "c": 12.043}, "sites": [["Mg", "4a", 0, 0, 0], ["Cd", "4b", 0, 0, 0.5], ["Se", "8d", 0.2376, 0.25, 0.125]], "relaxed_in": "r²SCAN+rVV10", "starting_structure": "a calculated one from the Alexandria database"}, "ground_state": {"method": "r²SCAN+rVV10", "program": "dft", "energy_above_hull_meV_per_atom": 13, "magnetic_order": "none"}, "notes_on_the_results": {"notes": ["The zone's boundary is listed only where a wave doubles the cell. The softest mode there has 60% of its kinetic energy on Cd and 38% on Se. Cd moves furthest."]}, "run_times": {"this_property": ["r²SCAN+rVV10 single point (8 atoms, 128 k-points): 26 s on 4 vCPUs (Intel Xeon).", "r²SCAN+rVV10 single point, 31 runs: from 12 s (8 atoms, 128 k-points) to 48 s (16 atoms, 64 k-points) on 16 vCPUs (Intel Xeon), summing to 14 min.", "r²SCAN DFPT permittivity and Born charges with their ground state (8 atoms, 75 k-points, further k-points of its own for the field's response): 73 s on 4 vCPUs (Intel Xeon).", "phonopy, phonon spectrum and thermal properties from given force constants (8 atoms): 2 s on 4 vCPUs (AMD EPYC).", "phonopy, phonon density of states from given force constants (8 atoms): 2 s on 4 vCPUs (AMD EPYC).", "phonopy, phonon dispersion from given force constants (8 atoms): 1 s on 4 vCPUs (AMD EPYC).", "Together these used 3.8 vCPU-hours."]}}